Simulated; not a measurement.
{"formula": "Li2MoBr6", "space_group": "R-3", "property": "magnetic ground state among collinear orders", "method": {"name": "r²SCAN+U+rVV10 (U = 2.7 eV on Mo)", "program": "dft", "known_error": "On oxides and halides with a U in our tests, it told rightly whether a magnet has a net moment or is an antiferromagnet in 158 of 184, missed measured ordered moments by 0.3 μB on average, and gave an order to 10 of 11 that really have none. Its competing phases and elements may have used any of our builds. Put on one zero, their energies agreed within 0.13 meV per atom in nine of ten, but about one magnetic run in fifty ended in another state."}, "notes": ["The moments are spins alone, and a site's is that within a sphere whose radius is about 0.4 of its atom's shortest bond. That holds only a third to three quarters of a 4d or 5d ion's spin."], "caution": "Some of these results are doubtful; see the notes after them.", "structure": {"cell": {"a": 6.592, "c": 18.273}, "sites": [["Li", "6c", 0, 0, 0.3322], ["Mo", "3a", 0, 0, 0], ["Br", "18f", 0.0025, 0.319, 0.0809]], "relaxed_in": "r²SCAN+U+rVV10 (U = 2.7 eV on Mo)", "starting_structure": "a calculated one, made by putting other elements into a structure from the Materials Project or the Crystallography Open Database and relaxing it with the learned potential PET-OMat"}, "values": {"magnetic_order": "ferromagnetic", "kind_of_order_is_decided_in_this_method": true, "net_moment_μB_per_formula_unit": 2.0, "magnetisation_T": 0.1, "site_moments_μB": {"Mo": 1.65}, "list_of_orders": [{"order": "parallel spins", "energy_meV_per_magnetic_atom": 0}, {"order": "spins opposed in 2/3 of the Mo–Mo pairs at 6.59 Å and 1/3 at 7.18 Å", "energy_meV_per_magnetic_atom": 3.4}, {"order": "spins opposed in 2/3 of the Mo–Mo pairs at 6.59 Å and half at 7.18 Å", "energy_meV_per_magnetic_atom": 4.3}, {"order": "spins opposed in 2/3 of the Mo–Mo pairs at 6.59 Å and 2/3 at 7.18 Å", "energy_meV_per_magnetic_atom": 5.1}]}, "ground_state": {"method": "r²SCAN+U+rVV10", "program": "dft", "energy_above_hull_meV_per_atom": 32}, "notes_on_the_results": {"notes": ["By their coarse meshes of k-points, the list's energies can be several meV off.", "This is the lowest state found from ten collinear starts. The list's distances and energies, per Mo, are from rougher runs with fewer k-points, on the structure relaxed from parallel spins. With the full k-points, and relaxed only where that promised a gain, the best other state lies 3.4 meV per Mo higher. The gap depends on the magnetic order: on the k-points of the final runs in r²SCAN+U+rVV10, an order with opposed spins at +3.4 meV per Mo has a gap about 0.3 eV wider than the given order's. The list leaves out further states, from +5.3 up.", "The electrons with a U may settle in several states, and this is the lowest that a search found in this cell.", "The gap in r²SCAN+U+rVV10 may be too narrow, but a U on Mo or W can also open a gap in a crystal that is really a metal."]}}